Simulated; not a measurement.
{"formula": "W", "space_group": "Im-3m", "property": "relaxed structure and ground state", "method": {"name": "LDA", "program": "dft", "in_general": "The crystal is relaxed with density functional theory in a plane-wave PAW code, using LDA, the local density approximation, with spin. DFT starts from a learned potential's guess (PET-MAD or PET-OMat) where that lies near the starting structure, and from the starting structure too where the guess goes far. A few collinear magnetic orders are tried wherever a moment survives, and the relaxation keeps the starting symmetry unless such an order lowers it. All this is at 0 K, for perfectly ordered crystals, without zero-point energy, spin–orbit coupling, a Hubbard U or long-range dispersion forces."}, "structure": {"cell": {"a": 3.135}, "sites": [["W", "2a", 0, 0, 0]], "relaxed_in": "LDA", "starting_structure": "a measured one from the Crystallography Open Database", "before_relaxation": {"space_group": "Im-3m", "cell": {"a": 3.165}, "sites": [["W", "2a", 0, 0, 0]]}}, "values": {"volume_Å3_per_atom": 15.41, "density_g_per_cm3": 19.82, "formation_energy_eV_per_atom": 0.0, "band_gap_eV": 0.0, "magnetic_order": "none"}, "measured": ["Measured at 298 K: a = 3.165 Å (Dubrovinsky and Saxena, Physics and Chemistry of Minerals, 1997; COD 9006486). The relaxed volume is 2.8% smaller."], "notes_on_the_results": {"notes": ["Relaxed W: space group Im-3m, 1 atom in the primitive cell, 15.41 Å³ per atom, 19.82 g/cm³", "Neighbours: W has 14 W (8 at 2.71 and 6 at 3.14 Å).", "Formation energy: 0.000 eV per atom, from bcc W (space group Im-3m).", "Magnetism: no moments. No lower state came from starting with parallel spins.", "Band gap (LDA): none, so it is a metal. The density of states at the Fermi level, averaged over about 0.1 eV, is 0.45 per eV per atom."]}, "run_times": {"this_calculation": ["LDA single point, 3 runs (1 atom): from 1 s (9×9×9 k-mesh, spin-polarised) to 2 s (16×16×16 k-mesh, spin-polarised, light settings) on 4 vCPUs, summing to 4 s.", "LDA relaxation, 2 runs (1 atom): 2 s (18×18×18 k-mesh, 5 steps) and 3 s (24×24×24 k-mesh, 4 steps) on 4 vCPUs (AMD EPYC).", "LDA single point with band energies (1 atom, 14×14×14 k-mesh, bands at 413 k-points): 1 s on 4 vCPUs (AMD EPYC).", "Together these used 40 vCPU-seconds."]}}